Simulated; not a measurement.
{"formula": "BaTa2F12", "space_group": "P1", "property": "piezoelectric response", "method": {"name": "r²SCAN, from the Berry phases and stresses of strained cells, the Born charges and the vibrations at Γ, at 0 K", "program": "dft", "known_error": "In our tests of r²SCAN on three crystals like wurtzite, d₃₃ was 2 to 20% from the measured one, and a soft crystal's coefficients, or those whose electrons' and atoms' parts largely cancel, can be much further off."}, "notes": ["The coefficients are the independent ones of one domain, in Voigt's notation, with x along a and y in the plane of a and b. e is for a held strain, and d for a free crystal. Both change sign in the inverted crystal.", "The values leave out spin–orbit coupling.", "The remaining notes are on the crystal's structure and ground state.", "The gap of a halide in r²SCAN is typically 25 to 35% too narrow, by our tests.", "With spin–orbit coupling a gap in r²SCAN is usually too narrow, so it needn't be nearer the real one than the gap without."], "caution": "The crystal's structure or ground state is in some doubt; see the notes after the results.", "structure": {"cell": {"a": 5.709, "b": 5.693, "c": 8.737, "alpha": 79, "beta": 85.67, "gamma": 62.99}, "sites": [["Ba", "1a", 0, 0, 0], ["Ta", "1a", 0.36, 0.2672, 0.2193], ["Ta", "1a", 0.3335, 0.4611, 0.6353], ["F", "1a", 0.0033, 0.7026, 0.552], ["F", "1a", 0.1276, 0.1259, 0.3004], ["F", "1a", 0.2295, 0.622, 0.2594], ["F", "1a", 0.1741, 0.2533, 0.7581], ["F", "1a", 0.4461, 1.0127, 0.0739], ["F", "1a", 0.2744, 0.6879, 0.7814], ["F", "1a", 0.3807, 0.239, 0.4725], ["F", "1a", 0.5485, 0.4077, 0.0588], ["F", "1a", 0.5295, 0.6024, 0.5055], ["F", "1a", 0.7087, 0.0223, 0.2817], ["F", "1a", 0.651, 0.1984, 0.7484], ["F", "1a", 1.0733, 0.4689, 0.0595]], "relaxed_in": "r²SCAN", "starting_structure": "a calculated one from the Open Quantum Materials Database"}, "values": {"largest_longitudinal_e_C_per_m2": 0.47, "largest_longitudinal_d_pC_per_N": null, "largest_shear_d_pC_per_N": null, "size_of_hydrostatic_d_pC_per_N": null, "largest_longitudinal_g_mV_m_per_N": 400, "largest_thickness_coupling_k2_percent": 5.6, "largest_shear_thickness_coupling_k2_percent": 10.1, "largest_clamped_film_e31f_C_per_m2": 0.4, "largest_harvesting_figure_GPa": 3.0, "e_C_per_m2": {"e11": 0.16, "e12": -0.06, "e13": 0.0, "e14": -0.04, "e15": -0.03, "e16": 0.04, "e21": 0.03, "e22": 0.07, "e23": -0.17, "e24": -0.03, "e25": -0.1, "e26": -0.06, "e31": 0.0, "e32": 0.05, "e33": -0.34, "e34": -0.19, "e35": -0.08, "e36": -0.04}, "d_pC_per_N": null}, "ground_state": {"method": "r²SCAN", "program": "dft", "energy_above_hull_meV_per_atom": 25, "magnetic_order": "none"}, "notes_on_the_results": {"notes": ["Elastic constants, with the atoms free and no field: C₁₁ = 26.1, C₁₂ = 14.7, C₁₃ = 13.5, C₂₂ = 26.4, C₂₃ = 17.6, C₃₃ = 50.0, C₄₄ = 14.2, C₅₅ = 7.8 and C₆₆ = 4.4 GPa, among others.", "The longitudinal e is largest in size along (x, y, z) = (0.19, 0.36, 0.91), at −0.47 C/m². Of that, −0.01 comes from the electrons with the atoms held, and −0.46 from the atoms' shifts.", "A plate's most nearly longitudinal thickness vibration has a coupling k² of up to 5.6%, with the plate's normal along (x, y, z) = (0.20, 0.37, 0.91). Along it, the static permittivity with the cell held is 8.1, and the stiffness against stretching is 52 GPa. A shear thickness vibration's k² is up to 10.1%, with the normal along (x, y, z) = (0.00, 0.88, 0.47). Its motion is along (x, y, z) = (0.96, −0.22, 0.19), with an e of 0.17 C/m² in size and a stiffness at zero field of 4.2 GPa. The static permittivity along that normal is 7.0.", "In a film that its substrate holds in the plane, the transverse coefficient e₃₁,f, which is the charge on its faces for a stretch in the plane, is up to 0.40 C/m² in size, with the film's normal along (x, y, z) = (−0.36, 0.90, 0.26). With that normal, e₃₁,f is −0.40 C/m² for a stretch along (x, y, z) = (0.57, −0.01, 0.82), against −0.12 for one across that. Of the −0.40, −0.02 comes from the electrons with the atoms held, and −0.38 from the atoms' shifts, to which the vibration at 114 cm⁻¹ (44% Ba, 42% F and 14% Ta, by kinetic energy) gives −0.20. The harvesting figure e₃₁,f²/ε is up to 3.0 GPa, with the normal along (x, y, z) = (−0.40, 0.89, 0.23), where e₃₁,f is 0.39 C/m² in size and the film's relative permittivity is 6.0.", "The strain coefficients d are too unsure to count one by one, since together they would change by more than a quarter with C₁₁, C₂₂, … C₆₆ each 1 GPa stiffer and the vibrations stiffer by their likely error. Most of that change comes from the elastic constants. So stiffened, the largest longitudinal d would be 16.1 pC/N and the largest shear coefficient would be 35.4 pC/N. A plate's largest voltage coefficient g is less sensitive, and is 400 mV m/N in size, with the field along (x, y, z) = (−0.50, 0.86, 0.09). The hydrostatic coefficient is too unsure to count as a result, since a small error in the forces would change it by more than a quarter.", "Those oversensitive figures came out as follows: the largest longitudinal d 22.0 pC/N, the largest shear coefficient 47.4 pC/N and the hydrostatic coefficient 7.0 pC/N.", "The remaining notes are on the crystal's structure and ground state.", "The crystal's relaxation moved far from the starting structure."]}, "run_times": {"this_property": ["r²SCAN DFPT Γ-point phonons, permittivity and Born charges with their ground state (15 atoms, 40 k-points, further k-points of its own for the field's response): 26 s on 16 vCPUs (AMD EPYC).", "r²SCAN single point with Berry-phase polarisation, 13 runs (15 atoms, 75 k-points): 14 to 17 s each on 4 vCPUs (AMD EPYC), summing to 3.4 min.", "Together these used 20 vCPU-minutes."]}}